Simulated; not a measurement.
{"formula": "KAg2HfF8", "space_group": "P-1", "property": "band gap", "method": {"name": "HSE06, without phonons or spin–orbit coupling, but for the values that name the coupling", "program": "dft", "known_error": "We have no test on such magnets, and in our tests on 44 magnetic insulators of 3d metals HSE06 missed the measured gap by 0.7 eV on average."}, "notes": ["Whether the gap is direct is judged in the zone of the magnetic cell, which is twice as large as the crystal's primitive cell and folds its bands.", "That is with the moments along c, and is only an estimate, since a magnet's band edges may be other states in the two methods.", "The remaining notes are on the crystal's structure and ground state.", "r²SCAN can choose the wrong magnetic order, or give one to a crystal that really has none."], "caution": "The crystal's structure or ground state is in some doubt; see the notes after the results.", "values": {"band_gap_eV": 1.24, "gap_type": "direct", "least_direct_gap_eV": 1.24, "band_gap_with_spin_orbit_eV": 1.23, "sizes_of_the_largest_moments_within_atomic_spheres_μB": {"Ag": 0.3, "F": 0.17}}, "structure": {"cell": {"a": 4.739, "b": 5.372, "c": 7.545, "alpha": 94.5, "beta": 91.74, "gamma": 93.69}, "sites": [["K", "1a", 0, 0, 0], ["Ag", "2i", 0.4637, 0.4926, 0.763], ["Hf", "1b", 0, 0, 0.5], ["F", "2i", 0.1242, 0.7737, 0.2988], ["F", "2i", 0.1545, 0.7951, 0.6856], ["F", "2i", 0.3519, 0.2365, 0.5069], ["F", "2i", 0.4821, 0.2644, -0.0047]], "relaxed_in": "r²SCAN", "starting_structure": "a calculated one from the Alexandria database"}, "ground_state": {"method": "r²SCAN", "program": "dft", "energy_above_hull_meV_per_atom": 77, "band_gap_eV": 0.56, "band_gap_with_spin_orbit_eV": 0.55, "magnetic_order": "antiferromagnetic", "kind_of_order_is_decided_in_this_method": false}, "notes_on_the_results": {"notes": ["The gap with spin–orbit coupling is HSE06's, less the 0.01 eV that the coupling takes from the gap in r²SCAN on this structure.", "The remaining notes are on the crystal's structure and ground state.", "The magnetic order is undecided, since the lowest states are too close to rank with confidence.", "The gap depends on the order: in r²SCAN and on the same k-points, another state, with a net moment of 1.0 μB per formula unit, has a gap that is 0.22 eV narrower."]}, "run_times": {"this_property": ["HSE06 single point with band energies (24 atoms, 24 k-points, bands at 4 k-points, spin-polarised): 2.3 min on 16 vCPUs (Intel Xeon)."]}}